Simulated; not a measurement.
{"formula": "WC", "space_group": "P-6m2", "property": "the elastic constants, and the bulk, shear and Young's moduli", "method": {"name": "small strains, starting from the crystal as relaxed in r²SCAN", "program": "VASP 6.6.1", "run_in": "r²SCAN", "as_run": ["VASP strained the relaxed crystal, in r²SCAN."], "in_general": "The cell is strained slightly along each independent direction, its atoms are relaxed, and the elastic constants are read from the stresses, in the ground state's own method and magnetic order. The moduli are Hill's means for a dense polycrystal at 0 K. They say how a perfect crystal gives at first, and nothing of when it yields or breaks. Our DFT code, VASP or ABINIT gives the forces and stresses, and our own scripts fit the constants to them. Outside our DFT code they also relax the atoms, and they correct VASP's stress for its cutoff."}, "notes": ["VASP strained the relaxed crystal, in r²SCAN."], "values": {"bulk_modulus_in_GPa": 407, "shear_modulus_in_GPa": 298, "Young's_modulus_in_GPa": 718}, "structure": {"cell": {"a": 2.912, "c": 2.836}, "sites": [["W", "1a", 0, 0, 0], ["C", "1d", "1/3", "2/3", 0.5]], "relaxed_in": "r²SCAN", "starting_structure": "a measured one from the Crystallography Open Database"}, "notes_on_the_results": {"notes": ["Elastic constants in GPa (atoms relaxed under strains of about 2%, x along a and y in the plane of a and b): C₁₁ = 740, C₁₂ = 243, C₁₃ = 177, C₃₃ = 1002, C₄₄ = 317.", "A polycrystal, by Hill's mean: bulk modulus 407 GPa, shear modulus 298 GPa, Young's modulus 718 GPa, Poisson's ratio 0.21."]}, "run_times": {"this_calculation": ["The learned potential PET-OMat, finite-difference Hessian to precondition DFT's relaxation, 4 runs (2 atoms): 1 to 8 s each on 4 vCPUs (Intel Xeon), summing to 17 s.", "VASP, r²SCAN relaxation in a fixed cell for the elastic constants, 2 runs (2 atoms, 22,736 k-points, 1 step): 57 to 74 s each on 16 vCPUs (AMD EPYC).", "VASP, r²SCAN relaxation in a fixed cell for the elastic constants, 2 runs (2 atoms, 22,736 k-points, 2 steps): 6.0 to 7.3 min each on 32 vCPUs.", "Together these used 7.7 vCPU-hours."]}}